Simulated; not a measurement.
{"formula": "Cu2InAlSe3S", "space_group": "P1", "property": "spin–orbit splittings at the band edges", "method": {"name": "r²SCAN with spin–orbit coupling", "program": "dft", "known_error": "In our tests on 11 semiconductors with no atom heavier than tellurium, r²SCAN's split-off energies were typically 5% under the measured ones (in Carrier and Wei, arXiv:cond-mat/0403409), while its gaps are usually too narrow, and its spin splittings have had only one test against measurement (Sakano et al., arXiv:1205.3005)."}, "notes": ["The bands, and so the gap, were made self-consistent with spin–orbit coupling, with no atom moved.", "The remaining notes are on the crystal's structure and ground state.", "r²SCAN puts Cu's and Ag's filled d levels too high, so such a compound's gap is typically 0.6 to 1.1 eV too narrow, and can close."], "caution": "Some of these results are doubtful; see the notes after them.", "values": {"r²SCAN_gap_without_the_coupling_eV": 0.8, "r²SCAN_gap_with_the_coupling_eV": 0.79, "valence_top_at": "Γ", "conduction_bottom_at": "Γ", "valence_split_off_energy_eV": 0.07, "valence_spin_splitting_meV": 0, "valence_spin_splitting_coefficient_α_eV_Å": 0.2, "conduction_spin_splitting_meV": 0, "conduction_spin_splitting_coefficient_α_eV_Å": 0.17}, "structure": {"cell": {"a": 5.62, "b": 5.626, "c": 6.855, "alpha": 113.94, "beta": 113.94, "gamma": 90.16}, "sites": [["Cu", "1a", 0, 0, 0], ["Cu", "1a", 0.2374, 0.7029, 0.472], ["In", "1a", 0.7251, 0.2295, 0.4848], ["Al", "1a", 0.4758, 0.473, 0.9921], ["Se", "1a", 0.1289, 0.624, 0.7517], ["Se", "1a", 0.5946, 0.0918, 0.7514], ["Se", "1a", 0.8626, 0.8275, 0.2236], ["S", "1a", 0.3441, 0.3604, 0.2231]], "relaxed_in": "r²SCAN", "starting_structure": "a calculated one from the Open Quantum Materials Database"}, "ground_state": {"method": "r²SCAN", "program": "dft", "energy_above_hull_meV_per_atom": 24, "magnetic_order": "none"}, "notes_on_the_results": {"notes": ["r²SCAN's gap with the coupling, 0.79 eV, is well under HSE06's with spin–orbit coupling, 1.58, which can make the spin splittings many times too large.", "Without the coupling, the valence edge at Γ has three levels within 103 meV. With it, the second pair of levels there lies 55 meV lower than the first, and the third 129 meV lower. That fits one threefold level which the crystal field has split, with a split-off energy of 70 meV, though the levels' orbitals weren't examined.", "Without the coupling, the conduction edge isn't a threefold level that lies clear of the other bands, so it gets no split-off energy.", "Spins at the valence edge: the band's two branches lie within 1 meV of each other. Near Γ they part by 2αk, with a linear coefficient α of 0.20 eV Å roughly along [1 3 2] and next to nothing across it. The spins keep mostly to one axis, along [2 2 −3]. Their component along it makes up 98% of their squared length, with each direction of k weighted by its splitting squared. By the same measure, Rashba's pattern makes up 57%.", "Spins at the conduction edge: the band's two branches lie within 1 meV of each other. Near Γ they part by 2αk, with a linear coefficient α of 0.17 eV Å roughly along [1 3 3], 0.13 roughly along [1 3 −3], and next to nothing at right angles to both. The spins circle round the point at right angles to k, in Rashba's pattern. Their component along any one axis makes up at most 64% of their squared length, with each direction of k weighted by its splitting squared. By the same measure, Rashba's pattern makes up 95%."]}, "run_times": {"this_property": ["r²SCAN+SOC single point with band energies (8 atoms, 100 k-points, with a search for the band edges over many further k-points): 41 s on 16 vCPUs (AMD EPYC)."]}}